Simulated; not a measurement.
{"formula": "LaFe2GeN", "space_group": "Cmcm", "property": "magnetocrystalline anisotropy and orbital moments", "method": {"name": "r²SCAN with spin–orbit coupling, by second variation with a local stand-in for r²SCAN's exchange–correlation kernel in the spins' response", "program": "dft", "known_error": "On 20 ferromagnetic metals in our tests, given their measured structures and orders, it had the measured easy direction for 15 and the anisotropy constant within a factor of two for 10, but another order can reverse its sign."}, "notes": ["In the calculated order, spins are parallel out to 2.77 Å, and opposed in all of the Fe–Fe pairs at 2.93 Å and in 1/3 at 3.78 Å. The real crystal's pattern can be another.", "Orbital moments are means over a site's atoms, within atomic spheres, in second variation, and positive where parallel to the atom's spin.", "None of the insulators with first-row d³ or high-spin d⁵ ions that we set against measurement had a measured anisotropy over 0.3 meV per magnetic atom. Where the calculated one was larger, PBE and r²SCAN have differed by as much as a factor of two or three.", "The finest k-mesh has 384 points, with 171 empty bands and a smearing of 0.05 eV.", "The anisotropy is for 0 K, and includes the dipolar energy. We haven't tested the orbital moments against measurements.", "The remaining notes are on the crystal's structure and ground state.", "r²SCAN can give a metal moments that are too large, or that the real one lacks, and can choose the wrong order."], "caution": "The crystal's structure or ground state is in some doubt; see the notes after the results.", "structure": {"cell": {"a": 3.774, "b": 11.144, "c": 7.387}, "sites": [["La", "4c", 0, 0.4567, 0.25], ["Fe", "8f", 0, 0.166, 0.0516], ["Ge", "4c", 0, 0.7306, 0.25], ["N", "4a", 0, 0, 0]], "relaxed_in": "r²SCAN", "starting_structure": "a calculated one from the Alexandria database"}, "values": {"anisotropy_constant_MJ_per_m3": 1.59, "anisotropy_energy_meV_per_magnetic_atom": 0.38, "easy_axis": "b", "hard_axis": "c", "direction_is_clear_of_the_k_point_error": true, "orbital_moments_μB": {"spins along b": {"Fe": 0.064}, "spins along a": {"Fe": 0.042}}}, "ground_state": {"method": "r²SCAN", "program": "dft", "energy_above_hull_meV_per_atom": 0, "magnetic_order": "antiferromagnetic"}, "notes_on_the_results": {"notes": ["Spin–orbit coupling is added to the collinear state by second variation. In r²SCAN the spin moments within atomic spheres are Fe ±2.58 μB. Without spin–orbit coupling, and on a rough k-mesh, the gap is about 0.1 eV, though the ground state's bands touch or overlap between its points.", "The easiest direction is b. Spins along a cost 0.385 meV per magnetic atom more, and along c, the hardest, 0.480. The barrier between the first two is K = 1.59 MJ/m³, to within about 0.02 from the k-points and their smearing.", "In meV per magnetic atom, the energy along a less that along b is made of +0.41 from spin–orbit coupling in second variation and −0.03 from the dipolar fields of every atom's moment, an anion's too (without a sample's shape). Half the change in each element's spin–orbit energy is La −0.01, Fe +0.41, Ge +0.02, N −0.01. That splits what two elements cause together equally between them, and would add up to the first part if second order were exact.", "The remaining notes are on the crystal's structure and ground state.", "The ground state's bands, in r²SCAN, touch or overlap only slightly, and that functional can close a real gap."]}, "run_times": {"this_property": ["r²SCAN single point with force-theorem magnetic anisotropy, 2 runs (20 atoms, 48 k-points, spin-polarised): 52 s and 2.0 min (384-point k-mesh for the non-self-consistent bands) on 16 vCPUs (AMD EPYC).", "pymatgen, Ewald sums of magnetic dipoles: 2 s on 4 vCPUs (AMD EPYC).", "Together these used 47 vCPU-minutes."]}}